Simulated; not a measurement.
{"material": "amorphous SiO₂/largely crystalline HfO₂ with an oxide layer of 75% Ba and 25% B", "family": "dipole layers between amorphous silica and largely crystalline hafnia", "design": {"dopant": "B", "codopant": "Ba", "share": 75}, "added_cations_1e14_per_cm2": {"B": 1.81, "Ba": 5.44}, "method": "Learned potentials made this structure. NEP89 quenched the two films, and PET-MAD relaxed them, and then, with every mass set to 25 u, melted the middle of the stack at 5000 K, held it at 3200 K for 4.5 ps, cooled it to 1400 K in 9 ps and then to 100 K, and relaxed it. r²SCAN at 500 eV (PAW, Γ point, dipole correction) then relaxed it for up to 12 steps, towards 0.12 eV/Å. Atoms tagged 0 stayed where the potentials put them, and those tagged 2 moved as one body. The undoped stacks' and crystalline oxides' values were calculated beforehand in the DFT code, with the same PAW files. A threshold shift is the vacuum step of a blank, which is the same stack with a layer of HfO₂, less this stack's.", "check_against_measurements": "This method missed its check: for six elements, differences between mean shifts were 0.32 V off, where 0.25 was allowed and predicting no change gives 0.44. That supports a large change's direction, and not its size. The other quantities are unchecked. No measured shift was compared for B. No measured shift was compared for Ba.", "limits": "There is no silicon channel, gate metal or fixed charge, and the layer was put at the interface by hand. The potentials have no explicit long-range electrostatics. PET-MAD's energies favour large dipoles more than r²SCAN's do, so it probably exaggerates differences between layers. The slab's free faces can set its gap. The melt's height is fixed by an assumed volume for each oxide, which the added thickness mostly repeats.", "note": "This is one small glass. Its step scatters from glass to glass by 0.6 to 1.2 V, depending on the layer, so only the mean of many is a prediction. A state's shares are as the DFT code divides it among the atoms, and another division would give other shares.", "zero_of_the_shifts": "The blank only adds HfO₂ to HfO₂, which should shift nothing, yet its vacuum step lies 0.26 ± 0.05 V from that of the stack with no layer, for an unknown cause. So the zero of these shifts is unsure by about that much, and those from the blank were mostly more negative than the measured ones.", "threshold_shift_of_all_cells_V": {"mean": -1.201, "standard_error": 0.093, "cells": 127, "mean_from_the_stack_with_no_layer": -0.94}, "r2SCAN": {"vacuum_step_hafnia_less_silica_eV": 0.288, "slab_gap_eV": 3.456, "highest_filled_state_shares": {"O": 0.94, "Si": 0.0, "Hf": 0.06, "Ba": 0.0, "B": 0.0}, "lowest_empty_state_shares": {"O": 0.71, "Si": 0.21, "Hf": 0.01, "Ba": 0.06, "B": 0.0}, "threshold_shift_V": -1.579, "largest_force_left_eV_per_angstrom": 0.217, "dopants": {"B": {"effective_coordination_number": 2.96, "oxygen_bond_angstrom": 1.381, "share_of_its_oxygens_on_Si": 0.17, "share_of_its_oxygens_on_Hf": 0.5}, "Ba": {"effective_coordination_number": 5.4, "oxygen_bond_angstrom": 2.714, "share_of_its_oxygens_on_Si": 0.17, "share_of_its_oxygens_on_Hf": 0.79}}, "Si_O_Si_bridges": 46, "oxygens_on_one_Si": 4, "O_O_bonds": 0}, "structure_from_the_learned_potentials": {"cell_angstrom": [10.5, 10.5, 30.0], "elements": "O Si O Si O O O Si Si Si Si O O O O O O O Si O O O O O O O O Si Si O O O Si Si Si Si O O O O O Si O Si Si O O Si O O O Si Si Si O O Si O O O O O O O O O O Si Si O O Si O O O Hf Hf O O O O Hf Hf O O Hf O O O Hf Hf O Hf O O O O O O Hf Hf Hf O Hf Hf O O O O O O O O O Hf Hf Hf O O O O Hf Hf O O O Hf O O Hf O Hf Hf O Hf O O O O Hf O O O O Ba Ba B B O O Ba O Ba O Ba O O O O Ba O", "tags": "00011100100010000111001100100010110000110000111000011111110011111011111012211122112222122111112111222211121111111112222122222211112121212212222211111111111111111", "positions_angstrom": [[5.39, 8.342, 6.111], [2.246, 3.444, 6.195], [2.34, 6.485, 8.179], [3.554, 8.951, 11.209], [9.078, 5.248, 10.99], [6.638, 9.313, 13.22], [1.194, 2.421, 5.477], [0.856, 8.887, 6.693], [7.692, 4.63, 10.368], [4.861, 2.137, 6.81], [2.404, 6.354, 6.55], [0.125, 1.775, 7.802], [9.8, 9.401, 10.617], [1.341, 10.381, 6.256], [5.27, 7.155, 8.427], [6.27, 3.005, 6.821], [5.158, 4.375, 8.67], [2.622, 2.552, 12.202], [2.133, 1.236, 11.335], [3.884, 5.031, 12.274], [3.773, 2.955, 5.902], [7.704, 4.504, 8.705], [8.968, 10.471, 12.875], [5.992, 3.707, 12.964], [3.962, 6.274, 6.181], [1.108, 8.76, 8.291], [2.496, 8.112, 10.329], [6.443, 4.4, 7.674], [5.823, 9.786, 6.725], [7.312, 9.922, 6.136], [7.46, 10.455, 10.74], [1.628, 7.661, 5.955], [5.521, 5.233, 12.523], [6.345, 2.63, 11.809], [0.986, 2.712, 8.782], [5.941, 8.342, 9.282], [6.418, 5.698, 6.682], [5.719, 9.681, 8.353], [3.259, 0.075, 11.169], [0.487, 8.686, 12.915], [4.353, 1.982, 8.361], [0.433, 1.247, 6.299], [5.031, 0.62, 6.251], [8.786, 10.09, 6.689], [10.29, 9.907, 12.096], [5.043, 8.59, 10.646], [3.218, 8.512, 12.739], [1.553, 7.498, 9.193], [9.752, 8.802, 6.426], [9.444, 0.815, 5.837], [1.853, 4.984, 5.86], [2.727, 4.102, 11.627], [0.125, 5.138, 10.476], [1.922, 8.457, 13.745], [0.834, 0.636, 12.094], [7.057, 2.329, 15.634], [7.371, 10.406, 12.378], [5.172, 2.511, 10.721], [0.121, 3.906, 9.43], [8.699, 10.322, 8.304], [7.554, 8.21, 9.535], [6.418, 5.408, 11.085], [5.853, 6.254, 13.665], [0.397, 6.605, 9.87], [1.618, 1.722, 9.893], [2.088, 3.343, 7.794], [3.111, 3.906, 10.063], [8.424, 9.606, 9.734], [4.416, 3.18, 9.439], [7.682, 3.115, 11.017], [2.132, 9.663, 14.804], [5.295, 6.881, 6.825], [1.164, 6.88, 16.629], [7.818, 0.528, 24.518], [7.49, 9.278, 22.705], [1.097, 3.242, 16.798], [5.412, 8.897, 18.984], [8.676, 7.532, 21.106], [10.259, 0.533, 24.468], [4.961, 9.284, 22.509], [10.148, 9.039, 19.44], [1.913, 5.462, 19.742], [1.127, 4.028, 22.994], [2.567, 4.027, 24.52], [5.008, 7.532, 24.467], [8.964, 5.778, 24.094], [10.179, 6.02, 18.99], [7.818, 4.028, 24.523], [2.24, 2.278, 22.706], [0.052, 2.22, 20.282], [10.328, 8.007, 17.69], [2.139, 4.466, 18.025], [5.566, 5.862, 20.215], [6.591, 2.333, 18.652], [2.568, 0.527, 24.52], [0.105, 1.653, 15.641], [9.951, 9.459, 16.386], [1.222, 0.586, 20.845], [7.49, 2.279, 22.707], [3.712, 5.777, 24.095], [3.713, 9.276, 24.094], [6.377, 4.029, 22.995], [1.068, 4.045, 20.826], [9.071, 5.729, 20.625], [8.428, 9.438, 20.588], [2.24, 9.278, 22.706], [8.98, 3.6, 20.34], [1.825, 6.961, 14.353], [7.48, 5.648, 19.3], [0.596, 2.12, 18.423], [6.898, 4.632, 16.388], [6.305, 4.028, 20.945], [3.775, 5.036, 20.003], [6.667, 0.439, 20.922], [7.331, 2.316, 20.397], [1.127, 0.528, 22.995], [8.964, 2.278, 24.096], [10.259, 4.033, 24.464], [10.213, 2.285, 22.51], [5.983, 7.654, 20.87], [7.818, 7.528, 24.52], [1.128, 7.528, 22.992], [8.963, 9.278, 24.094], [2.568, 7.526, 24.518], [10.212, 9.287, 22.508], [10.211, 5.787, 22.509], [1.794, 9.342, 19.95], [5.403, 10.027, 17.344], [8.983, 0.98, 20.073], [8.429, 5.232, 17.554], [2.24, 5.777, 22.706], [1.205, 0.103, 16.323], [6.377, 7.528, 22.994], [3.718, 9.752, 19.72], [6.377, 0.527, 22.994], [7.443, 9.127, 18.956], [7.49, 5.777, 22.708], [10.259, 7.533, 24.465], [1.52, 4.838, 15.38], [3.713, 2.277, 24.096], [4.962, 2.284, 22.512], [5.008, 4.032, 24.467], [5.009, 0.53, 24.466], [4.961, 5.787, 22.51], [9.067, 2.929, 14.244], [4.258, 5.655, 16.382], [6.304, 3.35, 16.163], [1.422, 6.193, 15.485], [2.532, 1.625, 16.613], [4.962, 3.23, 16.359], [4.752, 0.788, 15.244], [5.042, 6.999, 18.472], [8.079, 0.642, 17.385], [8.752, 6.98, 16.777], [7.916, 7.57, 14.384], [1.23, 4.788, 11.646], [1.623, 9.357, 17.917], [1.682, 7.399, 20.559], [9.693, 3.975, 16.733], [4.036, 2.03, 18.911], [6.67, 1.344, 12.718]]}, "structure_after_r2SCAN": {"cell_angstrom": [10.5, 10.5, 30.0], "elements": "O Si O Si O O O Si Si Si Si O O O O O O O Si O O O O O O O O Si Si O O O Si Si Si Si O O O O O Si O Si Si O O Si O O O Si Si Si O O Si O O O O O O O O O O Si Si O O Si O O O Hf Hf O O O O Hf Hf O O Hf O O O Hf Hf O Hf O O O O O O Hf Hf Hf O Hf Hf O O O O O O O O O Hf Hf Hf O O O O Hf Hf O O O Hf O O Hf O Hf Hf O Hf O O O O Hf O O O O Ba Ba B B O O Ba O Ba O Ba O O O O Ba O", "tags": "00011100100010000111001100100010110000110000111000011111110011111011111012211122112222122111112111222211121111111112222122222211112121212212222211111111111111111", "positions_angstrom": [[5.39, 8.342, 6.111], [2.246, 3.444, 6.195], [2.34, 6.485, 8.179], [3.591, 8.905, 11.192], [9.082, 5.26, 10.968], [6.519, 9.332, 13.218], [1.194, 2.421, 5.477], [0.856, 8.887, 6.693], [7.699, 4.636, 10.37], [4.861, 2.137, 6.81], [2.404, 6.354, 6.55], [0.125, 1.775, 7.802], [9.826, 9.304, 10.557], [1.341, 10.381, 6.256], [5.27, 7.155, 8.427], [6.27, 3.005, 6.821], [5.158, 4.375, 8.67], [2.565, 2.498, 12.196], [2.077, 1.187, 11.328], [3.892, 4.938, 12.28], [3.773, 2.955, 5.902], [7.704, 4.504, 8.705], [8.97, 10.233, 12.863], [6.025, 3.644, 12.936], [3.962, 6.274, 6.181], [1.108, 8.76, 8.291], [2.552, 8.122, 10.252], [6.443, 4.4, 7.674], [5.823, 9.786, 6.725], [7.312, 9.922, 6.136], [7.482, 10.356, 10.723], [1.628, 7.661, 5.955], [5.523, 5.165, 12.532], [6.408, 2.591, 11.777], [0.986, 2.712, 8.782], [5.941, 8.342, 9.282], [6.418, 5.698, 6.682], [5.719, 9.681, 8.353], [3.207, 0.014, 11.246], [0.668, 8.609, 12.741], [4.353, 1.982, 8.361], [0.433, 1.247, 6.299], [5.031, 0.62, 6.251], [8.786, 10.09, 6.689], [10.314, 9.781, 12.054], [5.088, 8.61, 10.636], [3.358, 8.268, 12.643], [1.553, 7.498, 9.193], [9.752, 8.802, 6.426], [9.444, 0.815, 5.837], [1.853, 4.984, 5.86], [2.713, 4.048, 11.641], [0.13, 5.137, 10.483], [2.032, 8.22, 13.605], [0.718, 0.628, 12.009], [7.321, 1.995, 15.331], [7.385, 10.3, 12.36], [5.218, 2.473, 10.7], [0.121, 3.906, 9.43], [8.699, 10.322, 8.304], [7.56, 8.166, 9.459], [6.413, 5.382, 11.092], [5.77, 6.149, 13.722], [0.415, 6.599, 9.876], [1.634, 1.696, 9.862], [2.088, 3.343, 7.794], [3.12, 3.861, 10.076], [8.449, 9.54, 9.71], [4.436, 3.167, 9.453], [7.727, 3.109, 10.975], [2.363, 9.343, 14.697], [5.295, 6.881, 6.825], [1.638, 6.422, 16.404], [8.239, 0.062, 24.049], [7.911, 8.812, 22.236], [1.419, 2.844, 16.32], [5.9, 8.453, 18.534], [9.066, 7.076, 20.707], [10.68, 0.067, 23.998], [5.382, 8.818, 22.04], [10.622, 8.583, 19.14], [2.234, 5.03, 19.322], [1.548, 3.562, 22.525], [2.988, 3.561, 24.051], [5.429, 7.067, 23.998], [9.384, 5.312, 23.625], [10.587, 5.572, 18.666], [8.239, 3.562, 24.054], [2.661, 1.812, 22.237], [0.458, 1.739, 19.766], [10.742, 7.61, 17.382], [2.392, 3.922, 17.661], [5.94, 5.419, 19.777], [6.882, 1.785, 18.275], [2.989, 0.061, 24.051], [0.428, 1.29, 15.171], [10.277, 9.1, 16.164], [1.69, 0.18, 20.368], [7.911, 1.814, 22.238], [4.133, 5.312, 23.626], [4.134, 8.811, 23.625], [6.798, 3.564, 22.526], [1.525, 3.517, 20.358], [9.402, 5.27, 20.253], [8.85, 8.983, 20.168], [2.661, 8.812, 22.236], [9.386, 3.125, 19.79], [1.796, 6.686, 14.058], [7.847, 5.236, 18.909], [0.862, 1.389, 17.85], [7.243, 4.294, 16.062], [6.693, 3.566, 20.471], [4.151, 4.615, 19.419], [7.086, -0.063, 20.46], [7.726, 1.834, 19.969], [1.548, 0.062, 22.526], [9.385, 1.813, 23.626], [10.68, 3.568, 23.995], [10.634, 1.819, 22.041], [6.4, 7.22, 20.39], [8.239, 7.062, 24.05], [1.549, 7.062, 22.523], [9.384, 8.812, 23.625], [2.988, 7.061, 24.049], [10.633, 8.821, 22.039], [10.632, 5.321, 22.04], [2.299, 8.906, 19.562], [6.004, 9.215, 16.664], [9.39, 0.517, 19.673], [8.811, 4.814, 17.195], [2.661, 5.311, 22.236], [1.46, -0.157, 16.187], [6.798, 7.062, 22.525], [4.202, 9.362, 19.177], [6.798, 0.062, 22.524], [7.941, 8.686, 18.476], [7.911, 5.311, 22.239], [10.68, 7.067, 23.996], [1.733, 4.482, 14.975], [4.134, 1.811, 23.627], [5.383, 1.818, 22.042], [5.429, 3.566, 23.998], [5.43, 0.064, 23.997], [5.382, 5.321, 22.041], [9.3, 2.691, 13.93], [4.446, 5.288, 16.088], [6.606, 3.022, 15.888], [1.649, 5.839, 15.171], [2.878, 1.333, 16.222], [5.284, 2.916, 16.18], [4.998, 0.465, 14.981], [5.509, 6.572, 18.022], [8.534, 0.367, 16.96], [9.241, 6.518, 16.411], [7.368, 7.684, 15.035], [1.226, 4.752, 11.637], [2.032, 8.892, 17.567], [2.16, 6.956, 20.137], [9.983, 3.453, 16.435], [4.332, 1.904, 18.674], [6.806, 1.305, 12.634]]}, "run_times": ["melt and quench of 2 cells with the learned potential PET-MAD, 64 runs (161 atoms): 2,412 to 5,776 s each on 4 vCPUs (AMD EPYC, Intel Xeon).", "r²SCAN relaxation, 127 runs (161 atoms): 145 to 1,361 s each on 16 vCPUs (AMD EPYC, Intel Xeon).", "HSE06 single point, 4 runs (161 atoms): 415 to 1,049 s each on 16 vCPUs (AMD EPYC, Intel Xeon)."]}